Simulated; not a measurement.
{"formula": "V3CP", "space_group": "Cmcm", "property": "dilute substitutional solute", "of": {"solute": "Nb"}, "method": {"name": "r²SCAN supercell, relaxed in a fixed cell and corrected for its strain", "program": "dft", "known_error": "In pure non-magnetic metals, plain r²SCAN missed 22 measured heats of solution by 0.13 eV on average and up to 0.5, 32 changes of volume by 0.6 Å³ and up to 3.8, with transition metals' the worst, and 18 bindings with a vacancy by 0.07 eV and up to 0.2, and all three heats at saturation were 0.3 to 0.7 eV too high; no compound was checked."}, "notes": ["One atom of Nb took the place of one of V or P or C in a supercell of 60 atoms that repeats every 9.3 Å, and the atoms were relaxed in the fixed cell. Each of four unlike sites was calculated.", "An element's sites are numbered in the order in which the structure lists them."], "caution": "Some of these results are doubtful; see the notes after them.", "values": {"replaces": "V", "site": ["V", "8f", 0, 0.3648, 0.0551], "heat_of_solution_from_its_element_eV": -0.08, "chemical_potential_of_the_replaced_atom_for_that_heat_from_its_element_eV": -0.32, "heat_of_solution_at_saturation_eV": 0.58, "change_of_volume_Å3_per_solute_atom": 5.4}, "structure": {"cell": {"a": 3.108, "b": 9.623, "c": 7.479}, "sites": [["V", "4c", 0, 0.0641, 0.25], ["V", "8f", 0, 0.3648, 0.0551], ["C", "4a", 0, 0, 0], ["P", "4c", 0, 0.746, 0.25]], "relaxed_in": "r²SCAN", "starting_structure": "a calculated one from the Materials Project"}, "ground_state": {"method": "r²SCAN", "program": "dft", "energy_above_hull_meV_per_atom": 11, "magnetic_order": "none"}, "notes_on_the_results": {"notes": ["Its heat of solution on V2 is −0.08 eV, counted from bcc Nb (space group Im-3m), so dissolving it gives off heat. That is for the growth of the host that favours the solute most, with a chemical potential, counted from the element at 0 K, of −0.32 eV for V, in equilibrium with solid V₆C₅ from the Materials Project, solid V₃P from the Materials Project and solid V₁₈C₂P₉ from the Materials Project. The heat would be 0.14 eV on V1, 2.22 eV on P and 5.46 eV on C, in the growth that favours each. At saturation the heat on V2 is 0.58 eV, with chemical potentials, counted from the elements at 0 K, of −0.66 eV for Nb and −0.32 eV for V, in equilibrium with solid V₆C₅ from the Materials Project, solid V₃P from the Materials Project, solid V₁₈C₂P₉ from the Materials Project and solid NbVP from the Materials Project. The higher the heat at saturation, the less dissolves.", "With the Nb on V2, relaxing moves the nearest atoms: 2 C by 0.07 Å outwards; 2 P by 0.10 Å outwards. The Nb ends 0.04 Å off the site, and as nearest neighbours has 2 C at 2.15 Å and 3 P at 2.49 to 2.58 Å. By the cell's stress and the host's bulk modulus, each atom of Nb would swell the crystal by 5.4 Å³, or 49% of a mean atom's volume. For the fixed cell's strain, 0.02 eV has been taken off its energy there. The Nb has next to no moment.", "On V1 the Nb would change the volume by +5.3 Å³, and has 2 C at 2.07 Å and 2 P at 2.44 Å. On P it would change the volume by +8.3 Å³, and has 9 V at 2.45 to 2.86 Å and 2 C at 2.51 Å. On C it would change the volume by +18.7 Å³, ends 0.93 Å off the site, and has 3 V at 2.14 to 2.47 Å and 1 P at 2.43 Å.", "No site between the atoms was calculated. Each cell was relaxed again after the Nb had been pushed 0.3 Å off its place, so that no symmetry could hold it. That lowered the cell's energy by 0.32 eV for the lone Nb on C, and the results above are for that form. A lower form may still have been missed. Zero-point motion and the entropy of vibrations are left out."]}, "run_times": {"this_property": ["Choice of a supercell: 2 s on 16 vCPUs (Intel Xeon).", "r²SCAN single point, 13 runs: from 23 s (10 atoms, 1,440 k-points) to 4.4 min (60 atoms, 240 k-points) on 16 vCPUs, summing to 23 min.", "r²SCAN relaxation in a fixed cell, 13 runs (60 atoms, 3×3×3 k-mesh): from 21 s to 3.6 min (both of those: 5 steps) on 16 vCPUs, summing to 15 min.", "Together these used 10 vCPU-hours.", "Its runs, timed or not, include those on the perfect crystal, but not any shared ones behind its elements' energies and its competing phases."]}}